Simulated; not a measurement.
{"formula": "Ag2ZnP2O7", "space_group": "P4_2/mnm", "property": "elastic stiffness", "method": {"name": "r²SCAN, from the stresses under small strains with the atoms relaxed, at 0 K", "program": "dft", "known_error": "In our tests of r²SCAN on semiconductors and insulators without moments, the bulk modulus was typically 6% from the measured one (167 crystals), and the shear modulus 4%, mostly too high (57)."}, "notes": ["The remaining notes are on the crystal's structure and ground state.", "r²SCAN puts Cu's and Ag's filled d levels too high, so such a compound's gap is typically 0.8 to 1.5 eV too narrow, and can close."], "caution": "Some of these results are doubtful; see the notes after them.", "values": {"bulk_modulus_GPa": null, "shear_modulus_GPa": null, "young_modulus_GPa": null, "poisson_ratio": null, "elastically_stable": null, "elastic_constants_GPa": null, "density_g_per_cm3": 4.81}, "structure": {"cell": {"a": 7.774, "c": 10.394}, "sites": [["Ag", "4f", 0.1375, 0.1375, 0], ["Ag", "4g", 0.3, 0.7, 0], ["Zn", "4d", 0, 0.5, 0.25], ["P", "8j", 0.362, 0.362, 0.2087], ["O", "4e", 0, 0, 0.3464], ["O", "8j", 0.3653, 0.3653, 0.3537], ["O", "16k", 0.0803, 0.6927, 0.3524]], "relaxed_in": "r²SCAN", "starting_structure": "a measured one from the Crystallography Open Database"}, "ground_state": {"method": "r²SCAN", "program": "dft", "energy_above_hull_meV_per_atom": 19, "magnetic_order": "none"}, "notes_on_the_results": {"notes": ["A strain of about 1% moves atoms by up to 0.66 Å, and that cell ends about 8 meV per atom below the relaxed crystal. So the crystal is unstable, or only a small barrier keeps it from a lower structure, and there are no reliable elastic constants. Atoms of the site O3, counting that element's sites in the structure's order, move furthest, one of them roughly along b, under the strain ε₂ = −1%, ε₅ = +1.5% (x along a and y in the plane of a and b).", "A linear fit to the stresses all the same gives, in GPa, C₁₁ = 92.6, C₁₂ = 58.3, C₁₃ = 44.0, C₃₃ = 105, C₄₄ = 13.5, C₆₆ = 39.3 (atoms relaxed under strains of about 1%, x along a and y in the plane of a and b). Hill's mean of those gives a bulk modulus of 64.8 GPa and a shear modulus of 20.9 GPa. These numbers may be far off, and don't count as results.", "That fit includes the lower structure's stress, so its numbers aren't this crystal's."]}, "run_times": {"this_property": ["r²SCAN relaxation in a fixed cell for the elastic constants, 4 runs (48 atoms, 36 k-points): from 38 s (6 steps) to 96 s (13 steps) on 16 vCPUs (AMD EPYC), summing to 4.4 min."]}}